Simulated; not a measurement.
{"formula": "BaZnF4", "space_group": "Cmc2_1", "property": "the electronic and static permittivities, Born charges and optical vibrations at Γ", "method": {"name": "the dielectric response, starting from the crystal as relaxed in revPBE+D3", "program": "our DFT code", "run_in": "revPBE+D3", "as_run": ["Our DFT code calculated the response to a field and the vibrations at Γ by perturbation theory in revPBE+D3, for the relaxed crystal."], "by_quantity": ["birefringence: revPBE+D3, of the electrons alone, at long wavelengths; in size", "refractive index: revPBE+D3, of the electrons alone, at long wavelengths"], "in_general": "Perturbation theory gives the electronic permittivity and, except in most magnets, the Born charges. Where it can't take the ground state's functional, another stands in. Harmonic vibrations give the ions' part. Against measurements, r²SCAN's electronic permittivity was typically 5% off (HSE06's 2%), at worst 31% high or 66% low, and the top frequency 3%. Across 120 crystals, r²SCAN's static permittivity was typically 4% off below 20, and 21% above. Our DFT code gives the electrons' response and force constants. A repeat uses VASP. Our own scripts take slopes where runs give only forces or Berry phases, impose symmetry and sum rules, find the modes, and apply Gonze and Lee's formulas."}, "notes": ["Our DFT code calculated the response to a field and the vibrations at Γ by perturbation theory in revPBE+D3, for the relaxed crystal."], "values": {"electronic_permittivity": 2.47, "static_permittivity": 14.0, "refractive_index": 1.57, "birefringence": 0.04, "lowest_optical_vibration_at_Γ_in_cm⁻¹": 48, "highest_vibration_at_Γ_without_the_longitudinal_shift_in_cm⁻¹": 446, "highest_vibration_at_Γ_with_the_longitudinal_shift_in_cm⁻¹": 461}, "structure": {"cell": {"a": 4.245, "b": 14.883, "c": 5.936}, "sites": [["Ba", "4a", 0, 0.1492, 0], ["Zn", "4a", 0, 0.4139, 0.0417], ["F", "4a", 0, 0.0786, 0.5601], ["F", "4a", 0, 0.3008, 0.2388], ["F", "4a", 0, 0.3351, 0.7676], ["F", "4a", 0, 0.4691, 0.375]], "relaxed_in": "revPBE+D3", "starting_structure": "a measured one from the Crystallography Open Database"}, "notes_on_the_results": {"notes": ["Electronic permittivity ε∞, with the ions held: 2.53 along a, 2.40 along b and 2.47 along c, with a mean of 2.47. Well below the gap and above the vibrations, the mean gives a refractive index of 1.570, and the birefringence is 0.040.", "Born charges in e, as means over directions: Ba +2.66 (principal values +2.31, +2.79 and +2.87), Zn +2.28, F1 −1.23 (principal values −1.74, −1.13 and −0.82), F2 −1.26, F3 −1.24 (principal values −1.46, −1.26 and −1.00), F4 −1.21 (principal values −1.61, −1.03 and −1.01). For a shift and a field along c they are +2.65, +2.34, −1.09, −1.21, −1.43 and −1.26.", "Static permittivity, with the ions free and the cell held: 11.5 along a, 19.3 along b and 11.2 along c, with a mean of 14.0. Of the 11.5 that the ions add to the mean, 3.89 comes from the vibration at 48 cm⁻¹ (kinetic energy 57% Ba and 33% F) and 1.84 from that at 159 cm⁻¹ (74% F and 25% Zn). The polar vibrations' mean frequency, weighted by what each adds and taken over inverse squares, is 73 cm⁻¹.", "Optical vibrations at Γ, without the longitudinal shift, run from 48 to 446 cm⁻¹, and number 33. The lowest one's kinetic energy is 57% Ba and 33% F, and the highest one's 96% F. With the field that a long polar wave brings, the highest frequency in any direction is 461 cm⁻¹, and that vibration's kinetic energy is 87% F and 13% Zn."]}, "run_times": {"this_calculation": ["Our DFT code, revPBE+D3 DFPT Γ-point phonons, permittivity and Born charges with their ground state (12 atoms, 48 k-points): 51 s on 16 vCPUs (AMD EPYC)."]}}